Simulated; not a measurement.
{"formula": "TiAu", "space_group": "P4/nmm", "property": "lattice thermal conductivity", "of": {"temperature_K": 300}, "method": {"name": "the phonons' Boltzmann equation with three-phonon, four-phonon and isotope scattering but none by electrons, and wave-like tunnelling between branches, on forces from r²SCAN", "program": "The DFT code, phono3py 4.13 and FourPhonon 1.3, with our own scripts for the force constants", "known_error": "In our test on six metals, against the lattice's part in published calculations that have the electrons' scattering, three came within 15% and three were about 2 to 4 times too high, and four carbides and nitrides that we checked for their high values were 4 to 9 times too high."}, "notes": ["The conductivity is a mean over directions, for the perfect lattice as it is at 0 K, whether or not that survives to this temperature.", "The force constants were fitted to the forces in 96 randomly displaced supercells, without the long-range forces of Born charges, which need a gap.", "In r²SCAN the crystal has no gap, or one of under 0.1 eV. Heat that electrons carry, which is most of a good metal's, is left out, and so is their scattering of phonons. In our test, InAs, InSb and black phosphorus, whose calculated gaps are under 0.1 eV, came within 13% of their measured conductivities. Cu, TiC and θ-TaN came within 15% of the lattice's part in published calculations that have that scattering, but W was 4 times as high. Al was about 2 to 3.5 times as high as published even without it. TiN, HfN, TaC and NbC, which were checked for their high values, were 4 to 9 times as high as published lattice parts.", "The strongest bonds set the cubic forces' share, which says little of a loosely held atom.", "The carriers' medians are weighted by the heat that each mode carries, and that of the free path needn't be the product of the other two. These medians follow whichever modes still carry the heat, so more scattering can raise them.", "Branches are counted from the lowest at each wavevector.", "The phonons' mesh has 3,971 wavevectors, and a listed mode's share of the heat is that of all its equivalent wavevectors together. The modes nearest Γ also stand for the longer waves that the mesh misses, so their shares, and those of the lowest frequencies, depend on the mesh.", "The grains' walls are taken to scatter every phonon. The values by axis within one grain have the bulk crystal's tunnelling.", "The heat capacity and the diffusivity too are the vibrations' alone.", "The supercells' electrons are smeared by 0.2 eV, which weakens any anomaly that comes from the Fermi surface.", "Wavevectors q are in the reciprocal axes of the conventional cell.", "The values leave out spin–orbit coupling.", "The remaining notes are on the crystal's structure and ground state.", "A real form can lie above another if it is made at high pressure or temperature. DFT can also misrank two forms, as r²SCAN puts rutile above anatase, and hcp Co above bcc."], "caution": "Some of these results are doubtful; see the notes after them.", "structure": {"origin_choice": 2, "cell": {"a": 3.326, "c": 6.085}, "sites": [["Ti", "2c", 0.25, 0.25, 0.136], ["Au", "2c", 0.25, 0.25, 0.6395]], "relaxed_in": "r²SCAN", "starting_structure": "a calculated one from the Materials Project"}, "values": {"conductivity_W_per_m_K": 11, "conductivity_by_axis_W_per_m_K": {"a": 12, "b": 12, "c": 9.3}, "isotopically_pure_conductivity_W_per_m_K": 11, "conductivity_in_100_nm_grains_W_per_m_K": 6.5, "conductivity_by_axis_within_one_100_nm_grain_W_per_m_K": {"a": 7.4, "b": 7.4, "c": 4.8}, "frequency_below_which_heat_is_carried_in_100_nm_grains_cm-1": {"50%": 65, "90%": 217}, "percent_of_heat_by_the_lowest_three_branches_in_100_nm_grains": 72, "lattice_thermal_diffusivity_mm2_per_s": 4.8, "isochoric_heat_capacity_MJ_per_m3_K": 2.32, "heat_carriers": {"median_free_path_nm": 58, "median_speed_km_per_s": 1.9, "median_lifetime_ps": 29, "percent_of_heat_capacity_that_carries_half_the_heat": 2.1}, "frequency_below_which_heat_is_carried_cm-1": {"50%": 56, "90%": 114}, "percent_of_heat_by_frequency_cm-1": {"0 to 25": 15, "25 to 50": 25, "50 to 75": 39, "75 to 100": 8, "100 to 125": 4, "125 to 150": 0, "150 to 175": 0, "175 to 200": 1, "200 to 225": 3, "over 225": 5}, "percent_of_heat_by_branch": {"1": 32, "2": 20, "3": 32, "4": 3, "5": 4, "6": 1, "7 to 12": 9}, "modes_that_carry_the_most_heat": [{"branch": 3, "at": "q = (1/19, 0, 0)", "equivalent_wavevectors": 4, "frequency_cm-1": 21, "speed_km_per_s": 4.0, "lifetime_ps": 310, "percent_of_heat": 5.1}, {"branch": 3, "at": "q = (0, 0, 1/11)", "equivalent_wavevectors": 2, "frequency_cm-1": 20, "speed_km_per_s": 4.0, "lifetime_ps": 370, "percent_of_heat": 2.9}, {"branch": 3, "at": "q = (1/19, 0, 1/11)", "equivalent_wavevectors": 8, "frequency_cm-1": 33, "speed_km_per_s": 4.4, "lifetime_ps": 61, "percent_of_heat": 2.1}, {"branch": 1, "at": "q = (1/19, 1/19, 0)", "equivalent_wavevectors": 4, "frequency_cm-1": 14, "speed_km_per_s": 1.8, "lifetime_ps": 740, "percent_of_heat": 2.1}, {"branch": 1, "at": "q = (1/19, 0, 1/11)", "equivalent_wavevectors": 8, "frequency_cm-1": 13, "speed_km_per_s": 1.8, "lifetime_ps": 280, "percent_of_heat": 1.5}, {"branch": 3, "at": "q = (2/19, 1/19, 1/11)", "equivalent_wavevectors": 16, "frequency_cm-1": 56, "speed_km_per_s": 3.8, "lifetime_ps": 40, "percent_of_heat": 1.5}, {"branch": 3, "at": "q = (2/19, 1/19, 2/11)", "equivalent_wavevectors": 16, "frequency_cm-1": 66, "speed_km_per_s": 3.2, "lifetime_ps": 41, "percent_of_heat": 1.0}, {"branch": 3, "at": "q = (1/19, 1/19, 1/11)", "equivalent_wavevectors": 8, "frequency_cm-1": 42, "speed_km_per_s": 4.4, "lifetime_ps": 34, "percent_of_heat": 1.0}], "heat_capacity_weighted_anharmonic_linewidth_percent_of_frequency": 0.78, "cubic_forces_at_classical_thermal_displacements_percent_of_harmonic": 15, "four_phonon_percent_of_heat_carrying_phonons_scattering": 15, "tunnelling_percent_of_conductivity": 0}, "ground_state": {"method": "r²SCAN", "program": "dft", "energy_above_hull_meV_per_atom": 6, "magnetic_order": "none"}, "notes_on_the_results": {"notes": ["Its phonons live so long that scattering by electrons, which is left out, may well dominate. So the conductivity may be several times too high, and fall too fast with temperature.", "The conductivity would be 26% higher without four-phonon scattering, and unchanged in the relaxation-time approximation.", "Our own correction for the longest sound waves, which phono3py's mesh samples poorly, gives 7% of the conductivity.", "By the fitted force constants, the lowest optical mode at Γ is 100 cm⁻¹, moving the atoms mostly perpendicular to c, with 97% of its kinetic energy on Au; and the lowest mode of the waves that double the cell, at M, is 54 cm⁻¹, moving the atoms mostly perpendicular to c, with 93% of its kinetic energy on Au.", "A separate calculation of its harmonic spectrum, by frozen waves, found no imaginary mode at its own wavevectors.", "The remaining notes are on the crystal's structure and ground state.", "The crystal lies 6 meV per atom above another structure of this formula, one from the Materials Project in space group Pmma."]}, "run_times": {"this_property": ["Drawing of randomly displaced supercells: 1 s on 4 vCPUs (AMD EPYC).", "r²SCAN single point, 90 runs: from 12 s (16 atoms, 72 k-points) to 66 s (28 atoms, 64 k-points) on 16 vCPUs, summing to 41 min.", "r²SCAN single point, 10 runs (16 atoms, 4×4×4 k-mesh): 30 to 38 s each on 4 vCPUs (AMD EPYC), summing to 5.6 min.", "phono3py and FourPhonon, phonon Boltzmann transport with three-phonon scattering and randomly sampled four-phonon processes, after a fit of force constants to given forces (4 atoms, 3,971 three-phonon q-points): 3.0 min on 16 vCPUs (AMD EPYC).", "Together these used 12 vCPU-hours."]}}